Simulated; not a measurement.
{"material": "amorphous Ge₂₇Se₇₃", "family": "selector and phase-change alloys", "design": {"base": "Se", "second": "Ge", "second_percent": 27, "third": null, "third_percent": 0, "fourth": null, "fourth_percent": 0}, "nominal_atomic_percent": {"Ge": 27.0, "Se": 73.0}, "method": "One cell of this glass, which learned potentials quenched from the melt and DFT then relaxed. One cell's values scatter about the glass's. The melts were cooled under a load, which was chosen to bring six trial glasses near their measured densities. So fast a quench leaves more disorder than a real glass has, and the composition may really crystallise or unmix. VASP then calculated the cells in r²SCAN+rVV10 at one k-point, without spin. A cell counts as relaxed if no force is over 0.15 eV/Å. A learned potential proposes how the ions follow a strain or a field, and directions in which it slides are pinned. That can leave one cell's modulus a fifth too high. The moduli are Voigt's averages, an upper bound. Neighbours are counted within 0.4 Å of the sum of their covalent radii but not across four-membered rings, and their means are over the atoms. The mean bond length averages each kind of bond's median. The formation energy is from the elements' crystals and molecules, whose runs had their own cutoff and k-meshes, with no correction. The electrons' responses are plain r²SCAN's. The spectrum is of independent electrons on a finer mesh, with the empty bands raised by HSE06's shift. Tauc's line is fitted where α is 100,000 to 400,000 per cm. The index is at 1550 nm, from that spectrum alone. The index leaves out the defects' absorption, below the Tauc gap or under 0.25 eV in r²SCAN. A nearly gapless cell's index can be a fifth from the others'.", "check_against_measurements": {"summary": "Against measurements on chalcogenide films and glasses, this method's mean error, and its root-mean-square error in a change, were: density 3% low and 4% (32 cases, and 1 with no value); Young's modulus 14% low and 20% (32 cases); index 7% high and 11% (18 cases); dielectric constant κ 4% high and 24% (8 cases, and 2 with no value); Tauc gap 22% low and 29% (27 cases). Over amorphous materials of all sorts, they were 1% high and 2% for 50 bond lengths, and 1% high and 13% for 53 coordination numbers. Between like materials the Tauc gap did no better than predicting no change. There were too few cases to judge dielectric constant κ. No formation energy or thermal conductivity was compared.", "properties": {"density": {"bar": "met", "least_change_taken_as_resolved": "10%"}, "Young's modulus": {"bar": "missed, with an error in a change of 20%, against a bar of 13% and 44% for predicting no change", "least_change_taken_as_resolved": "22%"}, "refractive index": {"bar": "missed, with an error in a change of 11%, against a bar of 3.5% and 22% for predicting no change", "least_change_taken_as_resolved": "13%"}, "mean bond length": {"bar": "missed, with an error in a change of 2.7% among films, against a bar of 2% and 22% for predicting no change", "least_change_taken_as_resolved": "4%"}, "mean coordination number": {"bar": "missed, with an error in a change of 13% (15% among films), against a bar of 10% and 69% for predicting no change", "least_change_taken_as_resolved": "17%"}}, "failed": {"Tauc gap, between like materials": "an error in a change of 29%, against a bar of 9% and 24% for predicting no change"}}, "atoms_in_the_cell": {"Ge": 27, "Se": 73}, "density_g_per_cm3": 4.211, "youngs_modulus_gpa": 16.517, "mean_coordination": 2.52, "mean_bond_length_angstrom": 2.376, "formation_energy_ev_per_atom": -0.157, "bulk_modulus_gpa": 11.556, "shear_modulus_gpa": 6.545, "failures": [], "structure_from_the_learned_potential": {"cubic_cell_side_angstrom": 14.454, "positions_angstrom": {"Ge": [[8.972, 4.151, 7.966], [3.57, 12.7, 8.112], [7.573, 1.082, 13.805], [9.008, 12.795, 11.919], [8.425, 10.349, 5.371], [3.383, 11.395, 11.237], [5.271, 9.092, 5.317], [0.093, 5.322, 5.228], [11.649, 14.092, 3.349], [11.547, 2.026, 7.621], [9.833, 9.917, 10.184], [13.077, 1.793, 10.689], [0.227, 1.96, 13.791], [2.421, 5.08, 12.638], [11.472, 10.617, 7.307], [5.253, 5.328, 10.792], [2.162, 2.767, 7.029], [2.301, 6.952, 2.949], [11.002, 4.249, 4.841], [9.302, 2.207, 2.206], [3.773, 1.812, 4.59], [10.067, 7.649, 12.968], [0.723, 10.19, 1.738], [13.245, 11.636, 4.307], [2.811, 11.925, 14.156], [13.345, 5.103, 12.499], [5.732, 1.205, 2.348]], "Se": [[1.359, 10.663, 10.197], [13.322, 8.762, 2.335], [8.769, 4.411, 5.611], [6.282, 14.065, 0.734], [1.687, 1.044, 5.442], [12.319, 6.206, 5.164], [9.32, 8.241, 4.703], [8.447, 8.474, 11.454], [8.902, 11.449, 13.771], [6.793, 9.773, 6.984], [9.087, 6.143, 0.024], [2.712, 8.861, 1.651], [13.091, 9.794, 5.796], [1.26, 12.497, 8.745], [4.274, 5.754, 14.018], [7.392, 11.527, 3.601], [5.933, 9.77, 3.091], [6.073, 6.124, 8.721], [2.932, 5.419, 10.357], [3.858, 12.182, 5.807], [3.477, 12.578, 1.767], [8.044, 2.128, 8.779], [9.48, 0.799, 7.493], [12.744, 1.417, 2.161], [6.503, 3.227, 13.637], [8.343, 6.003, 9.276], [4.152, 3.615, 6.07], [0.481, 11.238, 14.107], [0.656, 6.584, 13.084], [7.933, 7.719, 1.332], [11.163, 13.861, 12.057], [12.306, 11.951, 9.124], [5.636, 6.921, 12.515], [0.9, 5.416, 1.791], [2.415, 2.838, 13.432], [0.764, 3.821, 3.511], [4.955, 11.356, 9.483], [10.77, 1.59, 11.179], [9.882, 11.996, 6.188], [14.084, 3.961, 10.563], [10.362, 8.733, 8.186], [11.981, 10.556, 11.017], [11.662, 11.876, 2.522], [11.228, 4.12, 8.665], [12.801, 7.965, 0.243], [11.508, 6.329, 11.567], [4.428, 0.49, 8.393], [14.374, 0.39, 12.037], [9.835, 1.338, 0.083], [12.854, 13.717, 5.389], [0.356, 0.621, 1.334], [11.015, 9.597, 13.982], [12.893, 3.518, 14.192], [3.634, 2.304, 2.282], [7.379, 0.068, 11.687], [9.472, 0.491, 3.845], [8.563, 11.837, 9.763], [3.961, 10.071, 13.072], [5.623, 0.321, 4.552], [7.134, 3.145, 2.29], [12.35, 2.405, 5.424], [0.504, 4.426, 7.392], [13.438, 0.924, 8.514], [4.603, 6.216, 3.144], [3.125, 13.463, 12.346], [5.135, 6.716, 5.35], [10.67, 4.153, 2.497], [3.149, 9.953, 5.945], [9.712, 8.763, 2.469], [1.321, 7.363, 5.059], [2.631, 1.754, 9.147], [5.836, 3.081, 11.317], [0.993, 11.81, 3.453]]}}, "structure_relaxed_by_dft": {"cubic_cell_side_angstrom": 14.497, "positions_angstrom": {"Ge": [[9.001, 4.154, 7.95], [3.616, 12.898, 8.32], [7.459, 1.048, 13.825], [8.839, 12.784, 11.945], [8.474, 10.394, 5.36], [3.486, 11.62, 11.469], [5.288, 9.168, 5.508], [0.108, 5.325, 5.164], [11.777, 14.113, 3.216], [11.561, 1.99, 7.592], [9.886, 9.972, 10.143], [13.073, 1.674, 10.697], [0.186, 1.956, 13.775], [2.386, 5.061, 12.628], [11.554, 10.65, 7.219], [5.26, 5.294, 10.837], [2.14, 2.838, 7.077], [2.402, 6.905, 2.962], [11.039, 4.203, 4.804], [9.315, 2.186, 2.163], [3.765, 1.831, 4.645], [10.11, 7.646, 12.946], [0.766, 10.01, 1.685], [13.436, 11.659, 4.195], [2.804, 12.045, 14.351], [13.324, 5.053, 12.443], [5.751, 1.182, 2.439]], "Se": [[1.432, 10.936, 10.445], [13.351, 8.704, 2.275], [8.81, 4.382, 5.589], [6.423, 14.011, 0.901], [1.693, 1.064, 5.532], [12.36, 6.171, 5.03], [9.386, 8.301, 4.664], [8.503, 8.552, 11.444], [8.723, 11.504, 13.811], [6.903, 9.889, 7.067], [9.106, 6.188, 0.003], [2.669, 8.645, 1.368], [13.232, 9.837, 5.719], [1.361, 12.87, 9.13], [4.215, 5.728, 14.05], [7.319, 11.575, 3.666], [5.806, 9.825, 3.255], [6.121, 6.139, 8.793], [2.937, 5.462, 10.37], [3.751, 12.217, 6.043], [3.379, 12.805, 1.956], [8.054, 2.149, 8.775], [9.467, 0.79, 7.488], [12.814, 1.476, 2.14], [6.267, 3.13, 13.746], [8.399, 5.997, 9.3], [4.127, 3.67, 6.09], [0.508, 11.303, 14.232], [0.584, 6.548, 12.999], [7.992, 7.832, 1.25], [11.021, 13.807, 12.206], [12.395, 11.957, 9.042], [5.603, 6.896, 12.558], [1.023, 5.371, 1.78], [2.374, 2.807, 13.379], [0.837, 3.787, 3.507], [5.037, 11.596, 9.699], [10.727, 1.407, 11.146], [9.994, 12.053, 6.086], [14.072, 3.847, 10.546], [10.406, 8.79, 8.124], [12.045, 10.584, 10.956], [11.936, 11.907, 2.347], [11.26, 4.069, 8.658], [12.903, 8.064, 0.08], [11.5, 6.298, 11.513], [4.476, 0.641, 8.455], [14.341, 0.299, 12.088], [9.739, 1.513, 14.425], [13.035, 13.734, 5.236], [0.383, 0.683, 1.306], [11.095, 9.591, 13.932], [12.881, 3.494, 14.173], [3.675, 2.324, 2.324], [7.244, 0.048, 11.702], [9.54, 0.354, 3.67], [8.615, 11.91, 9.722], [4.129, 10.301, 13.312], [5.598, 0.305, 4.64], [7.144, 3.109, 2.332], [12.364, 2.343, 5.389], [0.439, 4.469, 7.363], [13.45, 0.869, 8.498], [4.72, 6.309, 3.275], [3.136, 13.667, 12.647], [5.113, 6.789, 5.518], [10.689, 4.116, 2.455], [3.193, 9.947, 6.328], [9.764, 8.858, 2.419], [1.328, 7.388, 5.009], [2.658, 1.887, 9.221], [5.662, 3.011, 11.41], [1.271, 11.473, 3.521]]}}, "run_times": ["melt and quench on a learned NEP in LAMMPS, and an anneal on PET-MAD-S 1.6, 6 runs (100 atoms): 756 to 810 s each on 4 vCPUs (AMD EPYC, Intel Xeon).", "r²SCAN+rVV10 relaxation in VASP, 6 runs (100 atoms): 324 to 1,187 s each on 16 vCPUs (AMD EPYC, Intel Xeon).", "r²SCAN response to a field in VASP, 4 runs (100 atoms): 1,143 to 2,182 s each on 16 vCPUs (AMD EPYC, Intel Xeon).", "r²SCAN+rVV10 force constants in VASP, 4 runs (100 atoms): 451 to 739 s each on 16 vCPUs (AMD EPYC, Intel Xeon).", "r²SCAN+rVV10 elastic constants in VASP, 6 runs (100 atoms): 774 to 1,617 s each on 16 vCPUs (AMD EPYC, Intel Xeon).", "HSE06 levels in VASP, 4 runs (100 atoms): 149 to 304 s each on 16 vCPUs (AMD EPYC, Intel Xeon).", "r²SCAN optical spectrum in VASP, 4 runs (100 atoms): 479 to 614 s each on 16 vCPUs (AMD EPYC, Intel Xeon)."]}